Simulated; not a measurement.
{"title": "Diffusion of Sn through WC, by W vacancies", "series": ["Guests in WC, on the W site", "Sn in conducting carbides, on a metal's site"], "method": "Plane-wave PAW DFT in our DFT code, in a neutral periodic cell of the ideal crystal, of fixed size, at 0 K, with no zero-point energy or spin–orbit coupling. The learned potential PET-OMat-S 1.0 proposed starting structures, and gives none of the values. r²SCAN relaxed them with quicker settings: a 2×2×2 k-mesh, a smearing of 0.2 eV, coarser grids, larger cores for a host's late metals, and plane waves that fade out around 390 eV. r²SCAN's energies are single points at those structures, on a 6×6×6 mesh (interpolated from a coarser one) with that cutoff at 390 eV and a search for lower electronic and magnetic states, and are extrapolated from a smearing of 0.1 eV to none. PBEsol, RPBE and optB86b-vdW gave single points on the coarse mesh, with spin only where r²SCAN has moments and with those structures stretched to each one's own lattice, and take r²SCAN's correction for the mesh.", "search": "The potential found 24 forms and tried 114 paths between them. r²SCAN then made 21 relaxations, screened the saddles that could matter by single points, and made 11 climbing-image elastic bands, from bent starts. No saddle's vibrations were calculated. The search allows one vacancy, within 5.2 Å of the guest, and at most one host atom on a wrong site, so it leaves out clusters of vacancies. This is diffusion through the perfect lattice, while in a real film grain boundaries are often much faster.", "definitions": "The migration barrier is the highest saddle of the lowest path found on which the guest can travel without end, over the defect's lowest form. The pair has to travel as a whole, so the vacancy must also get round the guest, or leave it and come back. A binding energy is positive where the two attract. The activation energies are the highest saddle over the lone guest on its site, with and without the cost of making the vacancy, and hold at low temperature while few guests are paired. But where a vacancy costs less than the binding energy, most guests on these sites are paired in equilibrium, so the one with equilibrium vacancies counts from the pair, and equals the migration barrier. Clusters aren't allowed for. A guest that prefers another sort of site has to pay that difference too. A removed host atom goes to a reservoir at either of two limits. Each is where the host meets that pure element (body-centred cubic W; diamond) or, if that comes first, where the other element's vacancies cost nothing. Each method has its own limits, which are named as in r²SCAN. These are outer bounds, which ignore antisites, the host's other compounds and any that the guest would form. A relaxation volume is by how much the defect would swell the crystal at a fixed shape (which the bulk modulus also assumes), and directions are on the conventional cell's three axes.", "known_errors": "Against measurements, the main method's activation energies with equilibrium vacancies, taken at a pure element's chemical potential or midway between the two and not at these records' narrower limits, were 51% off on average (2.25 eV, and at worst 101% too high, for Mo in MoSi₂) for 10 cases in TiC, ZrC, NbC, NiAl, MoSi₂, TiSi₂, CoSi₂ and TiN, and 9 were too high. That misses our mark for the values. The other functionals erred alike. The cell's size and the search's limits explain a part. The rest, which wasn't tested, is probably that real samples are off stoichiometry, and diffuse by clusters of defects or along boundaries. So diffusion in a real film may be many decades faster. The barrier wasn't checked apart from the other terms. In tests, a final mesh 1.6 times as dense moved 9 barriers by 0.01 eV on average (0.4% of their size, and 0.03 eV at most), and 21 vacancies' formation energies by 0.03 eV on average (1.4% of their size, and 0.13 eV at most). Cells of twice the size moved 14 barriers by 0.09 eV on average (3.0% of their size, and 0.39 eV at most), and 12 vacancies' formation energies by 0.07 eV on average (2.3% of their size, and 0.29 eV at most). VASP in our DFT code's place moved 7 barriers by 0.01 eV on average (0.3% of their size, and 0.02 eV at most), and 4 vacancies' formation energies by 0.01 eV on average (0.3% of their size, and 0.02 eV at most). The search can miss a lower path or form. Of 53 routes that a test searched again, twice as hard and with other potentials, 4 ended with a saddle or a resting form over 0.1 eV lower, and 2 with one that much higher, by up to 23% of the barrier. Binding energies are less sure in proportion. The denser mesh moved 7 of them by 0.03 eV on average (9% of their size, and 0.06 eV at most), and the larger cells moved 10 by 0.04 eV (10%, and 0.14 eV at most).", "host": {"name": "WC", "structure": "WC type", "space_group": "P-6m2 (187)", "r²SCAN lattice constants, Å": [2.913, 2.913, 2.836], "r²SCAN bulk modulus, GPa": 404, "supercell": "128 sites, at least 11.34 Å from their images", "formation energy, eV per atom": {"r²SCAN": -0.23, "PBEsol": -0.25, "RPBE": -0.2, "optB86b-vdW": -0.25}, "r²SCAN mean Bader charges, e": {"W": 1.49, "C": -1.49}, "r²SCAN chemical potentials, in eV from the pure elements'": {"W-rich": {"W": 0.0, "C": -0.46}, "C-rich": {"W": -0.46, "C": 0.0}}}, "values": {"migration barrier, eV": {"r²SCAN": 4.03, "PBEsol": 4.21, "RPBE": 3.99, "optB86b-vdW": 4.1}, "vacancy's formation energy, eV": {"against pure W": {"r²SCAN": 6.5, "PBEsol": 6.75, "RPBE": 6.06, "optB86b-vdW": 6.54}, "W-rich": {"r²SCAN": 6.5, "PBEsol": 6.75, "RPBE": 6.06, "optB86b-vdW": 6.54}, "C-rich": {"r²SCAN": 6.04, "PBEsol": 6.26, "RPBE": 5.66, "optB86b-vdW": 6.05}}, "activation energy with equilibrium vacancies, eV": {"W-rich": {"r²SCAN": 9.77, "PBEsol": 10.1, "RPBE": 9.24, "optB86b-vdW": 9.79}, "C-rich": {"r²SCAN": 9.31, "PBEsol": 9.61, "RPBE": 8.83, "optB86b-vdW": 9.3}}, "binding energy of the lowest pair, eV": {"r²SCAN": 0.77, "PBEsol": 0.86, "RPBE": 0.82, "optB86b-vdW": 0.85}, "activation energy at a fixed concentration of vacancies, eV": {"r²SCAN": 3.26, "PBEsol": 3.35, "RPBE": 3.17, "optB86b-vdW": 3.25}, "r²SCAN binding energy of a pair 5.05 Å apart, partly with the quicker settings, eV": 0.17, "the path's highest hop that moves the guest": {"in which": "the guest moves 2.83 Å", "its top over the lowest pair, eV": {"r²SCAN": 1.31, "PBEsol": 1.41, "RPBE": 1.3, "optB86b-vdW": 1.33}}, "directions": "That barrier is for travel within the (0 0 1) plane or any equivalent. A vacancy that goes further than 5.2 Å from the guest wasn't tried, and might open more directions at that barrier.", "migration barrier in all three dimensions (an upper bound), eV": {"r²SCAN": 4.17, "PBEsol": 4.24, "RPBE": 4.02, "optB86b-vdW": 4.13}, "agreement": "r²SCAN, PBEsol, RPBE and optB86b-vdW put the migration barrier from 3.99 to 4.21 eV, a spread of 5% of r²SCAN's value."}, "rates": {"about": "Each is log₁₀ of a rate in s⁻¹, as ν exp(−E/kT) with that functional's energy. ν is 3.6 THz, the frequency in a sine-shaped well of the limiting hop's r²SCAN height, length and mass. That leaves out the entropy and the number of equivalent hops, which can add two or more decades, and an error of 0.1 eV is 0.75 decades at 400 °C.", "one pair's passages over the highest saddle": {"100 °C": {"r²SCAN": -41.9, "PBEsol": -44.3, "RPBE": -41.4, "optB86b-vdW": -42.8}, "400 °C": {"r²SCAN": -17.6, "PBEsol": -19.0, "RPBE": -17.3, "optB86b-vdW": -18.1}, "800 °C": {"r²SCAN": -6.4, "PBEsol": -7.2, "RPBE": -6.2, "optB86b-vdW": -6.7}}}, "the lowest form, in r²SCAN": {"form": "The guest is on a site of W, 0.13 Å from its centre. Empty site: W (2.7 Å from the guest).", "guest's nearest atoms' distances, Å": {"C": [2.33, 2.33, 2.34, 2.4, 2.4, 2.4], "W": [2.94, 2.94, 2.94, 2.94, 2.94, 2.94, 2.97]}, "guest's Bader charge, e": 1.29, "guest's Bader volume, Å³": 13.3, "guest's moment, μB": 0.0, "relaxation volume, Å³": 3.5, "atoms around the guest (x y z from it, Å)": "C 1.68 -0.97 1.31; C 0.00 1.94 1.31; C -1.68 -0.97 1.31; C 0.00 1.76 -1.63; C -1.53 -0.88 -1.63; C 1.53 -0.88 -1.63; W 2.93 0.00 -0.14; W 1.47 -2.54 -0.14; W 1.46 2.54 -0.14; W -1.47 -2.54 -0.14; W -1.47 2.54 -0.14; W -2.93 0.00 -0.14; W 0.00 0.00 -2.97"}, "the highest saddle, in r²SCAN": {"on a hop in which": "an atom of W moves 2.84 Å", "that atom's nearest atoms' distances, Å": {"C": [1.96, 1.96, 2.4, 2.4, 2.5, 2.51], "W": [2.47]}, "guest's nearest atoms' distances, Å": {"C": [2.27, 2.27, 2.34, 2.34, 2.35, 2.35], "W": [2.83, 2.84, 2.84, 2.94, 2.94]}, "guest's Bader charge, e": 1.51, "guest's Bader volume, Å³": 12.1, "guest's moment, μB": 0.0, "relaxation volume, Å³": 5.2, "atoms around the guest (x y z from it, Å)": "C 1.39 -0.90 -1.54; C 1.39 -0.90 1.54; C -1.57 -0.85 1.50; C -1.57 -0.85 -1.50; C -0.07 1.83 1.46; C -0.07 1.83 -1.46; W 1.39 -2.46 0.00; W -0.06 0.03 2.84; W -0.06 0.03 -2.84; W -2.94 0.03 0.00; W -1.52 -2.52 0.00; W 1.37 2.63 0.00; W -1.55 2.59 0.00"}, "path": {"about": "Energies here are r²SCAN's with the quicker settings, over form A, which is the lowest with the final ones. These hops can be repeated without end, and each round advances the guest by 2.52 Å along [1 -1 0] on average.", "forms": {"A": {"energy, eV": 0.0, "form": "The guest is on a site of W, 0.13 Å from its centre. Empty site: W (2.7 Å from the guest)."}, "B": {"energy, eV": 0.05, "form": "The guest is on a site of W, 0.07 Å from its centre. Empty site: W (2.9 Å from the guest)."}, "C": {"energy, eV": 0.6, "form": "The guest is on a site of W, 0.0 Å from its centre. Empty site: W (5.0 Å from the guest)."}}, "hops": [{"from": "B", "to": "C", "in which": "an atom of W moves 2.84 Å", "top, eV": 4.05}, {"from": "C", "to": "B", "in which": "an atom of W moves 2.84 Å", "top, eV": 4.05}, {"from": "B", "to": "B", "in which": "an atom of W moves 2.86 Å", "top, eV": 3.58}, {"from": "B", "to": "B", "in which": "the guest moves 2.83 Å", "top, eV": 1.35}]}, "run_times": ["r²SCAN relaxation of the perfect supercell, in our DFT code (128 atoms): 47 s on 16 vCPUs (AMD EPYC).", "r²SCAN single points at the full cutoff, on the fine mesh with a search for lower electronic states, and on the coarse mesh, in our DFT code, 8 runs (127 to 128 atoms): 533 to 1,449 s each on 16 vCPUs (AMD EPYC, Intel Xeon).", "single points in PBEsol, RPBE, optB86b-vdW, in our DFT code, 4 runs (127 to 128 atoms): 96 to 577 s each on 8 vCPUs (AMD EPYC, AMD EPYC 9755).", "relaxations of a reference crystal or molecule in each functional, in our DFT code, 8 runs (1 to 8 atoms): 4 to 49 s each on 8 vCPUs (AMD EPYC).", "a search for forms and paths with the learned potential PET-OMat-S 1.0, which only proposes structures (127 atoms): 1,008 s on 8 vCPUs (Intel Xeon).", "a stretch of the search for the lowest path, which is many r²SCAN relaxations and elastic bands, in our DFT code, 3 runs (127 atoms): 1,119 to 3,047 s each on 16 vCPUs (AMD EPYC, Intel Xeon).", "a search for single sites' forms with the learned potential PET-OMat-S 1.0, which only proposes structures, 2 runs (127 to 128 atoms): 71 to 351 s each on 4 vCPUs (AMD EPYC).", "r²SCAN relaxations of one site, in our DFT code, 2 runs (127 to 128 atoms): 47 to 51 s each on 8 vCPUs (AMD EPYC)."]}